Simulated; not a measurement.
{"what": "Decomposition of ZnF2 in the gas", "formula": "ZnF2", "about": "The first step by which one uncharged molecule falls into two, in the gas, which competes with atomic layer deposition. Routes of several steps, chains of radicals, reactions between molecules and those on surfaces weren't searched, and any of them can be far faster. The molecule is a precursor, a co-reactant or a possible by-product of a cycle that deposits a conductor, and may never have been made. Formulas show which atoms are joined, and no multiple bonds.", "method": {"program": "The DFT code, in Gaussian basis sets, with all electrons and scalar relativity (X2C), but for the values that are marked as in plane waves.", "search": "The learned potential OrbMol-v2 searched each species' shapes, conformers and spins. It also ranked the breaking of every bond outside a ring, and the usual eliminations, in which an atom or group moves through a ring of up to six to another that then leaves. It sought the saddles of up to six with low products. DFT followed the loss of each ligand from a metal, and what the potential found likeliest of the rest. Retro-ene steps, those that break two bonds of a ring, and most within one alkyl group weren't searched.", "structures": "The lowest few forms of each low spin, and the saddles, were relaxed in PBE0-D3(BJ), which also gave the harmonic vibrations. That used x2c-TZVPPall on C and H, and the energies' basis on other atoms.", "energies": "Single points on those structures, each with a search for lower electronic states, in x2c-TZVPPall (quadruple zeta from K on) with added diffuse functions, and with no counterpoise correction. Open shells are unrestricted, and so is a singlet where that lowers it. Each species has the spin that is lowest in ωB97M-V, which is the main method, and a saddle has the molecule's. ωB97M(2) is a double hybrid, which can fail badly for a partly filled d shell.", "CCSD(T)": "On restricted Hartree–Fock orbitals, in x2c-TZVPPall, plus MP2's change on going to x2c-QZVPPall with added diffuse functions. Hf to Hg instead have cc-pwCVTZ-PP and cc-pwCVQZ-PP, with core potentials. The valence is correlated, with any shells just under it. It isn't extrapolated to a complete basis.", "plane_waves": "Four functionals that are used on metals' surfaces are shown for comparison, and enter no rate. They are PAW single points on the same structures and spins, with 10 Å or more between periodic images, and cutoffs centred on 510 or 570 eV. RPBE has no dispersion, and optB88-vdW is close kin to rev-vdW-DF2, so their agreement shows little.", "thermal_terms": "An ideal gas of rigid rotors with unscaled harmonic vibrations, in one conformer. The entropy of modes under about 100 cm⁻¹ is damped by Grimme's formula. All the methods share these terms, and the spin–orbit shift.", "charges_and_bond_orders": "Intrinsic charges come from the DFT code's own form of intrinsic atomic orbitals, and bond orders are Wiberg–Mayer indices in similar orbitals.", "rates": "A channel with a saddle has transition-state theory's rate, with no tunnelling. One without is a rough ceiling, as no path was calculated: the equilibrium constant, times the rate at which its products would rejoin at every collision of hard spheres 5 Å across. That ceiling and kT/h cap every channel. A barrier to rejoining, a change of spin or the need to line up can make the real rate lower by powers of ten. Each is then slowed to 100 Pa of N2 by Lindemann and Hinshelwood's formula, with strong collisions and harmonic states. They're forward rates alone, and an error of 10 kJ/mol changes one 8-fold at 300 °C. The shared entropies' error can be tenfold too, and isn't in the spread."}, "check_against_measurements": "On 36 measured main-group bond enthalpies (nearly all to H, halogens or alkyls, and none of them to Ga or In), ωB97M-V is off by a mean of 10 kJ/mol (3.1%), and passes the marks that were set beforehand. Against 5 measured rates of silanes' and aluminium alkyls' eliminations at high pressure, the rates were off by a mean factor of 18.1 in ωB97M-V, 19.8 in PBE0-D3(BJ) and 86.0 in r²SCAN-D4. As free-energy barriers, in ωB97M-V, 8 differences between them of over 0.2 eV (0.68 on average) were 29% off, and 100% had the right sign. So ωB97M-V missed our pass mark (tenfold, with differences under 50% off and 85% right in sign). No transition metal's rate was checked, nor the slowing at low pressure.", "searched": {"starts_of_the_molecule": 8, "channels_ranked_by_the_learned_potential": 2, "saddles_sought": 0, "saddles_that_it_found": 0}, "channels": [{"reaction": "ZnF2 → ZnF + F", "how": "a ligand leaves the metal", "products_less_the_molecule": {"enthalpy_at_298_K_kJ_per_mol": {"ωB97M-V": 498.6, "PBE0-D3(BJ)": 482.8, "r²SCAN-D4": 494.9, "ωB97M(2)": 497.4, "CCSD(T)": 506.2}, "agreement": "They agree on its sign, and span 23 kJ/mol, or 5% of ωB97M-V's.", "the_same_in_plane_waves": {"rev-vdW-DF2": 510.1, "r²SCAN+rVV10": 497.6, "optB88-vdW": 503.8, "RPBE": 478.0}, "spin–orbit_shift_within_those_kJ_per_mol (only degenerate radicals' and atoms' first-order lowering)": -1.7, "PBE0-D3(BJ)_entropy_at_298_K_and_1_bar_J_per_mol_K": 139}, "ceiling_on_the_forward_rate_at_300_°C": {"log10_per_s_in_100_Pa_of_N2": {"ωB97M-V": -33.8, "PBE0-D3(BJ)": -32.4, "r²SCAN-D4": -33.5, "ωB97M(2)": -33.7, "CCSD(T)": -34.5}, "in_ωB97M-V": {"at_high_pressure": {"log10_per_s": -28.2, "Arrhenius_energy_kJ_per_mol": 497, "log10_of_the_prefactor_per_s": 17.1}, "log10_of_the_share_of_10_Pa_of_this_reactant_that_this_step_alone_would_split_at_equilibrium": -17.1}}}], "these_channels_together": {"conditions": "10 Pa of the vapour in 100 Pa of N2. In ωB97M-V at 300 °C the fastest is ZnF2 → ZnF + F, which has only a ceiling. It's for single molecules, with no oligomer counted.", "fastest_of_them_at_300_°C": "the same in every method", "log10_of_the_ceiling_on_the_forward_rate_per_s": {"100 °C": {"ωB97M-V": -57.7, "PBE0-D3(BJ)": -55.6, "r²SCAN-D4": -57.2, "ωB97M(2)": -57.6, "CCSD(T)": -58.8}, "200 °C": {"ωB97M-V": -43.2, "PBE0-D3(BJ)": -41.5, "r²SCAN-D4": -42.8, "ωB97M(2)": -43.1, "CCSD(T)": -44.0}, "300 °C": {"ωB97M-V": -33.8, "PBE0-D3(BJ)": -32.4, "r²SCAN-D4": -33.5, "ωB97M(2)": -33.7, "CCSD(T)": -34.5}, "400 °C": {"ωB97M-V": -27.2, "PBE0-D3(BJ)": -26.1, "r²SCAN-D4": -27.0, "ωB97M(2)": -27.2, "CCSD(T)": -27.8}}, "spread_across_methods_in_powers_of_ten": {"100 °C": 3.2, "200 °C": 2.5, "300 °C": 2.1, "400 °C": 1.7}, "°C_at_which_the_ceiling_on_the_forward_rate_reaches_0.01_per_s": {"ωB97M-V": "over 800", "PBE0-D3(BJ)": "over 800", "r²SCAN-D4": "over 800", "ωB97M(2)": "over 800", "CCSD(T)": "over 800"}, "°C_at_which_ZnF2 → ZnF + F_alone_would_split_1%_of_10_Pa_of_its_reactant_at_equilibrium": {"ωB97M-V": "over 800", "PBE0-D3(BJ)": "over 800", "r²SCAN-D4": "over 800", "ωB97M(2)": "over 800", "CCSD(T)": "over 800"}}, "species": [{"species": "ZnF2", "spin_in_ωB97M-V": "singlet", "in_PBE0-D3(BJ)": {"ligands": [{"ligand": "F", "count": 2, "distances_Å": {"Zn–F": [1.718]}, "summed_bond_order": 0.41, "intrinsic_charge_e": -0.77}], "centre's_charge_e": {"intrinsic": 1.54, "Bader": 1.38}, "dipole_moment_D": 0.0, "highest_filled_level_eV": -10.58, "orbital_gap_eV": 8.65, "zero_point_energy_kJ_per_mol": 10.4, "entropy_at_298_K_J_per_mol_K": 252, "atoms_Å": "Zn 0.000 0.000 0.000; F 1.266 0.702 0.926; F -1.265 -0.702 -0.926"}}, {"species": "ZnF", "spin_in_ωB97M-V": "doublet", "in_PBE0-D3(BJ)": {"ligands": [{"ligand": "F", "count": 1, "distances_Å": {"Zn–F": [1.776]}, "summed_bond_order": 0.37, "intrinsic_charge_e": -0.84}], "centre's_charge_e": {"intrinsic": 0.84, "Bader": 0.71}, "atoms_Å": "Zn 0.000 0.000 0.000; F 0.119 -0.606 1.665"}}, {"species": "F", "spin_in_ωB97M-V": "doublet"}], "relaxed_again_in_plane_waves": {"method": "From the same search, relaxed in rev-vdW-DF2 with the spin held, and with vibrations by finite differences. Its entropy is harmonic, at 1 bar, with softer modes raised to 50 cm⁻¹.", "species": [{"species": "ZnF2", "in_rev-vdW-DF2": {"spin": "singlet", "entropy_at_298_K_J_per_mol_K": 253, "wavenumbers_cm⁻¹_(imaginary_as_negative)": "168 169 598 762"}}]}, "run_times": ["search over shapes, conformers and spins, with the learned potential OrbMol-v2, 2 runs (2 to 3 atoms): 8 to 9 s each on 4 vCPUs (AMD EPYC).", "rev-vdW-DF2 relaxations and vibrations in plane waves, in the DFT code (3 atoms): 190 s on 8 vCPUs (AMD EPYC).", "single points in four functionals in plane waves, in the DFT code, 4 runs (1 to 3 atoms): 49 to 88 s each on 8 vCPUs (AMD EPYC).", "PBE0-D3(BJ) relaxations and vibrations, in the DFT code, 3 runs (1 to 3 atoms): 5 to 40 s each on 4 vCPUs (AMD EPYC).", "single points in four functionals, with PBE0's charges and bond orders, in the DFT code, 3 runs (1 to 3 atoms): 7 to 20 s each on 4 vCPUs (AMD EPYC).", "survey of the ways to fall apart, with the learned potential OrbMol-v2 (3 atoms): 14 s on 4 vCPUs (AMD EPYC).", "CCSD(T) in a triple-zeta basis, and MP2 in a quadruple-zeta one, in the DFT code, 3 runs (1 to 3 atoms): 4 to 10 s each on 4 vCPUs (AMD EPYC)."]}